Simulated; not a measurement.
{"fragment": "CH3", "formula": "CH3", "covered_by": "CH3*, 6 in the cell, or 5.4 a nm²", "face": "CoSi₂(111)", "about": "Part of a network of reactions for the thermal atomic layer deposition of CoSi2 on itself. The slab was cut from the crystal at rev-vdW-DF2's lattice (a = 5.349 Å), and is 10.7 Å thick, with its lowest 50% of atoms held and Si outermost. In rev-vdW-DF2 it had the lowest surface energy of 18 endings of 9 low-index faces that aren't polar, each in its smallest cell, at chemical potentials midway between those of the film's equilibria with its two neighbouring solids. In rev-vdW-DF2's tests of this slab with Cl, CO and an adatom, a finer k-mesh than the energies' moved an energy of adsorption by up to 0.02 eV (1.6%), a wider cell (where the site was the same) by 0.01 eV (1.2%), and more held layers by 0.09 eV (7.5%), where the percentages are of those energies' mean size.", "method": "Plane-wave PAW DFT in our DFT code. rev-vdW-DF2 made the structures and vibrations, from starts that learned potentials proposed, and r²SCAN+rVV10, optB88-vdW and RPBE are single points on those structures. optB88-vdW is close kin to rev-vdW-DF2, so their agreement shows little. RPBE has no dispersion, so it binds large fragments too weakly, to the slab and to each other. A star marks what is adsorbed. Energies are electronic, with no zero-point energy unless they say so. PET-MAD ran with D3 dispersion. The slab is Co36Si72, with its lowest 54 atoms held, in a cell of 1.12 nm² by 25 Å, with a dipole correction. Its k-mesh is 2×2 shifted for structures and 3×3 shifted for energies, which are extrapolated from a Gaussian smearing of 0.2 eV. Each energy had a search for lower electronic states. rev-vdW-DF2's also tested for a magnet, and the other methods have spin only where it found one. In a bond or a structure the slab's atoms are marked (s) and the layer's (l), and z is from the slab's highest atom under the layer alone. Atoms count as bonded within 1.22 times the sum of their covalent radii plus 0.1 Å, and hollows of different stacking aren't told apart. Wavenumbers are with the slab held still, so by the reduced mass the stretch of a bond to one of its atoms is too low, by up to about half where that atom is much the lighter. The layer is held still too, so the stretch of a heavy atom's bond to one of its light atoms can be several times too low. The layer's copies are spectators, and whatever the equation names is added to them. Every structure has that same count, which stay whole on the slab but are arranged anew, and its energy is taken against the layer alone, as its own search arranged it, which needn't be the lowest way. What is added can squeeze the spectators into the rest of a small cell, which can cost more than on a wide face at this coverage. Only a metal atom that is added, bare or in a complex, may bond to spectators, and not if one of its ligands is their like. Any other bond to one counts as another species, and so as another step. Whether such a layer would form, or last at a process's temperature, isn't tested here.", "the_layer_alone_in_rev-vdW-DF2": {"copies_by_their_bonds": {"C to 1 Si": 6}, "it_rebuilds_the_face": "It moves atoms of the slab by up to about 0.9 Å."}, "known_errors": ["Against 9 binding energies of H, O and small molecules on Ru, Rh and Ir, derived from measurements, the mean absolute error was 0.33 eV (29% of the mean size) in rev-vdW-DF2, 0.49 (43%) in r²SCAN+rVV10, 0.33 (29%) in optB88-vdW and 0.29 (25%) in RPBE. In rev-vdW-DF2, all of them were too strong. RPBE's error is mostly that of NH₃ and two alkanes, which it binds too weakly or not at all. In rev-vdW-DF2, 7 differences between them of over 0.2 eV (0.61 on average) were 25% off, and 100% had the right sign. So rev-vdW-DF2 missed our pass mark (0.2 eV and 25%, with differences under 50% off and 85% right in sign). Trends between faces are barely tested. No measured case had a halogen, a precursor or a large ligand, or was on Mo or a compound.", "That check is of clean faces. Among spectators only two values were checked, water's binding among O on Ru and CO's barrier to burning among O on Rh (with 0.44 of a layer, against the measured 0.5), and the mean absolute error was 0.18 eV (20% of the mean size) in rev-vdW-DF2, 0.33 (37%) in r²SCAN+rVV10, 0.18 (21%) in optB88-vdW and 0.27 (30%) in RPBE. These are too few for a pass.", "A lower arrangement may exist. A fragment that is no step's reactant has seldom had such a start.", "Of 161 random states and tops on covered faces, a search twice as long from another seed found one lower by over 0.1 eV for 29 (18%), by 1.12 eV at most, and only a higher one for 25. It found one for 1 of the 2 that had none.", "In 14 random cases with no spin in the narrower cells, VASP's r²SCAN+rVV10 gave the saddles' heights over their two ends within 0.008 eV of this program's on average (1.0% of their mean size), and 0.04 eV at worst."], "search": "The learned potential PET-MAD relaxed 121 starts, and then 64 changes to the lowest. Some were set aside, as a spectator rose out of contact with the slab (4 starts); a spectator broke up (2 starts). Another learned potential relaxed the lowest again. DFT relaxed 4 of the proposed structures.", "reaction": "CH3(g) → CH3*", "its_energy_eV": {"covered": {"rev-vdW-DF2": -2.65, "r²SCAN+rVV10": -2.55, "optB88-vdW": -2.65, "RPBE": -2.12, "range": "0.53 eV, 21% of their mean size (0.10 eV without RPBE)", "signs": "agree"}, "clean": {"rev-vdW-DF2": -2.35, "r²SCAN+rVV10": -2.34, "optB88-vdW": -2.32, "RPBE": -1.9}}, "rise_from_the_clean_face_eV": {"rev-vdW-DF2": -0.3, "r²SCAN+rVV10": -0.21, "optB88-vdW": -0.33, "RPBE": -0.22, "range": "0.12 eV, 45% of their mean size (0.12 eV without RPBE)", "signs": "agree"}, "in_rev-vdW-DF2": {"bonded": "C to 1 Si", "bonded_on_the_clean_face": "C to 1 Si", "bonds_to_the_slab_Å": {"C1–Si(s)": [1.9]}, "own_bonds_Å": {"C1–H2": 1.1, "C1–H3": 1.1, "C1–H4": 1.1}, "bader_charge_e": -0.64, "bader_charges_e": {"C1": -0.68, "H2": 0.01, "H3": 0.01, "H4": 0.01}, "work_function_eV": {"the_layer_alone": 4.24, "with_it": 4.2}, "to_the_nearest_spectators_Å": ["H2–H(l) 2.21", "H4–H(l) 2.37", "H3–H(l) 2.38"], "structure_Å": "C1 0.00 0.00 1.90; H2 -0.59 -0.85 2.28; H3 1.03 -0.09 2.28; H4 -0.43 0.94 2.29; Si(s) -0.02 0.02 0.00; H(l) -2.77 -0.56 2.17; H(l) 1.03 2.80 2.32; H(l) 1.81 -2.34 2.32"}, "notes_on_the_results": {"doubts": ["CH3*, with the layer, moves an atom of the slab by about 0.93 Å, so it doesn't simply lie on the face as that was cut."]}, "run_times": ["a search for a fragment's layers with the learned potential PET-MAD (168 atoms): 4,833 s on 16 vCPUs (AMD EPYC).", "anneals by molecular dynamics, and relaxations with a learned potential, and not DFT (132 atoms): 98 s on one shared H100.", "relaxations with a learned potential, and not DFT, 2 runs (132 to 136 atoms): 1 to 2 s each on one shared H100.", "rev-vdW-DF2 relaxation of a slab in our DFT code, 9 runs (132 to 136 atoms): 43 to 182 s each on 16 vCPUs (AMD EPYC, Intel Xeon).", "rev-vdW-DF2 single point on a slab in our DFT code, with a search for lower electronic states, 6 runs (132 to 136 atoms): 62 to 441 s each on 16 vCPUs (AMD EPYC, Intel Xeon).", "a search for a fragment's poses with the learned potential PET-MAD (112 atoms): 199 s on 16 vCPUs (AMD EPYC).", "a search for a fragment's poses among spectators with the learned potential PET-MAD (136 atoms): 1,328 s on 16 vCPUs (AMD EPYC).", "r²SCAN+rVV10 single point on a slab in our DFT code, with a search for lower electronic states, 3 runs (132 to 136 atoms): 172 to 630 s each on 16 vCPUs (AMD EPYC, Intel Xeon).", "optB88-vdW single point on a slab in our DFT code, with a search for lower electronic states, 3 runs (132 to 136 atoms): 53 to 84 s each on 16 vCPUs (AMD EPYC, Intel Xeon).", "RPBE single point on a slab in our DFT code, with a search for lower electronic states, 3 runs (132 to 136 atoms): 41 to 139 s each on 16 vCPUs (AMD EPYC, Intel Xeon).", "rev-vdW-DF2 force constants of an adsorbate by finite differences in our DFT code (136 atoms): 1,201 s on 16 vCPUs (Intel Xeon)."]}